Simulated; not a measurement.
{"material": "amorphous SiO₂/largely crystalline HfO₂ with an oxide layer of 75% Gd and 25% Zr", "family": "dipole layers between amorphous silica and largely crystalline hafnia", "design": {"dopant": "Zr", "codopant": "Gd", "share": 75}, "added_cations_1e14_per_cm2": {"Gd": 5.44, "Zr": 1.81}, "method": "Learned potentials made this structure. NEP89 quenched the two films, and PET-MAD relaxed them, and then, with every mass set to 25 u, melted the middle of the stack at 5000 K, held it at 3200 K for 4.5 ps, cooled it to 1400 K in 9 ps and then to 100 K, and relaxed it. r²SCAN in VASP at 420 eV (PAW, Γ point, dipole correction) then relaxed it for up to 12 steps, towards 0.12 eV/Å. Atoms tagged 0 stayed where the potentials put them, and those tagged 2 moved as one body. A threshold shift is the vacuum step of a blank, which is the same stack with a layer of HfO₂, less this stack's. The learned potential is poor for open 4f shells, so it melted Y in place of Gd, and only the DFT relaxation tells the two apart. There Gd is trivalent, with its 4f electrons held in the core, so their levels are left out of the gap. Our DFT code has no PAW file of Eu, Gd or Yb with 4f in the core, so VASP calculated these cells. The undoped ones are our DFT code's.", "check_against_measurements": "This method missed its check: for six elements, differences between mean shifts were 0.32 V off, where 0.25 was allowed and predicting no change gives 0.44. That supports a large change's direction, and not its size. The other quantities are unchecked. Measured with Gd alone, in other stacks: about −0.35 V from a cap of unknown dose, though +0.11 V without the gate's silicon overlayer (Caraveo-Frescas et al., Applied Physics Letters, 2012). No measured shift was compared for Zr.", "limits": "There is no silicon channel, gate metal or fixed charge, and the layer was put at the interface by hand. The potentials have no explicit long-range electrostatics. PET-MAD's energies favour large dipoles more than r²SCAN's do, so it probably exaggerates differences between layers. The slab's free faces can set its gap. The melt's height is fixed by an assumed volume for each oxide, which the added thickness mostly repeats.", "note": "This is one small glass. Its step scatters from glass to glass by 0.6 to 1.2 V, depending on the layer, so only the mean of many is a prediction. A state's shares are of its weight inside VASP's PAW spheres, and another division would give other shares.", "zero_of_the_shifts": "The blank only adds HfO₂ to HfO₂, which should shift nothing, yet its vacuum step lies 0.26 ± 0.05 V from that of the stack with no layer, for an unknown cause. So the zero of these shifts is unsure by about that much, and those from the blank were mostly more negative than the measured ones. This layer's mean shift is negative from the blank and positive from the stack with no layer, so the calculation doesn't show which way it moves a threshold.", "threshold_shift_of_all_cells_V": {"mean": -0.244, "standard_error": 0.07, "cells": 128, "mean_from_the_stack_with_no_layer": 0.021}, "r2SCAN": {"vacuum_step_hafnia_less_silica_eV": -0.31, "slab_gap_eV": 3.661, "highest_filled_state_shares": {"O": 0.94, "Si": 0.0, "Hf": 0.06, "Gd": 0.0, "Zr": 0.0}, "lowest_empty_state_shares": {"O": 0.55, "Si": 0.43, "Hf": 0.0, "Gd": 0.02, "Zr": 0.0}, "threshold_shift_V": -1.183, "largest_force_left_eV_per_angstrom": 0.204, "dopants": {"Gd": {"effective_coordination_number": 5.57, "oxygen_bond_angstrom": 2.296, "share_of_its_oxygens_on_Si": 0.3, "share_of_its_oxygens_on_Hf": 0.7}, "Zr": {"effective_coordination_number": 5.07, "oxygen_bond_angstrom": 2.068, "share_of_its_oxygens_on_Si": 0.4, "share_of_its_oxygens_on_Hf": 0.5}}, "Si_O_Si_bridges": 42, "oxygens_on_one_Si": 11, "O_O_bonds": 0}, "HSE06_on_that_structure": {"slab_gap_eV": 4.65}, "structure_from_the_learned_potentials": {"cell_angstrom": [10.5, 10.5, 29.0], "elements": "O Si Si O O Si Si O O Si O O Si O O O O O Si O O O O O O O O O Si O O Si O O O Si Si O O O Si O O O Si O O Si O O Si Si Si O Si O O O O Si O O Si Si Si O Si Si O O O O Hf Hf O Hf Hf O O O Hf Hf O O O O O O O O O O Hf O O O Hf Hf Hf O O O O O O Hf O Hf O O O O O O O O O Hf Hf Hf O O O Hf O O O Hf O O Hf Hf Hf O O Hf O O Hf O O Hf O Hf O O Gd Gd Gd O O Gd Zr O O O Zr O O Gd O O Gd O O", "tags": "100010111110100100110000101010101110111100001000010111000110101000100110121112112212122212122221121221112221121211222221211111121211212222111122111111111111111111111", "positions_angstrom": [[0.861, 8.365, 10.081], [2.773, 7.508, 6.204], [5.548, 6.995, 7.008], [3.584, 1.217, 7.949], [2.778, 1.471, 10.494], [3.217, 6.475, 8.714], [10.172, 4.133, 10.306], [4.648, 1.408, 14.292], [4.416, 10.04, 9.78], [4.463, 9.169, 11.177], [9.029, 2.948, 9.883], [2.497, 7.604, 7.803], [3.544, 2.606, 14.259], [8.548, 8.969, 6.046], [0.393, 4.509, 6.782], [0.43, 9.755, 12.33], [6.854, 7.806, 7.52], [10.115, 5.268, 9.146], [4.033, 1.081, 9.507], [2.922, 8.885, 11.661], [9.142, 8.653, 8.616], [6.147, 5.694, 6.246], [2.276, 0.732, 5.816], [8.913, 0.657, 7.583], [1.141, 3.575, 10.677], [10.33, 0.14, 5.439], [2.908, 2.904, 12.745], [8.212, 4.478, 7.49], [1.359, 8.549, 11.637], [4.796, 1.503, 5.666], [9.403, 4.338, 11.748], [2.027, 4.667, 6.736], [3.263, 6.46, 10.325], [10.473, 5.868, 14.643], [5.253, 2.144, 9.876], [0.05, 9.358, 9.037], [5.114, 3.774, 9.674], [3.612, 3.896, 10.307], [5.177, 9.981, 12.31], [1.035, 7.277, 12.62], [6.69, 4.342, 6.947], [7.545, 0.778, 5.323], [4.416, 7.71, 6.052], [2.776, 3.269, 6.326], [9.705, 0.145, 11.594], [5.593, 3.934, 8.089], [2.401, 5.958, 5.768], [9.656, 5.201, 7.598], [9.346, 6.672, 6.987], [9.725, 1.693, 12.071], [8.824, 0.057, 6.051], [2.576, 2.961, 11.131], [1.11, 6.963, 14.241], [2.578, 6.48, 14.757], [1.202, 10.078, 6.144], [2.55, 5.073, 8.224], [4.798, 6.534, 8.368], [0.806, 8.379, 15.045], [5.731, 5.089, 10.442], [6.364, 1.635, 6.08], [7.268, 2.709, 12.275], [6.475, 1.238, 7.662], [8.66, 2.847, 11.566], [3.366, 1.736, 6.433], [7.773, 1.135, 8.645], [0.888, 9.844, 7.734], [4.75, 6.278, 11.077], [8.456, 7.984, 7.312], [6.737, 3.186, 5.835], [5.311, 7.79, 10.914], [7.6, 0.759, 10.123], [1.851, 8.677, 5.55], [4.89, 9.384, 19.276], [4.596, 2.315, 23.252], [8.608, 0.17, 17.89], [8.236, 1.104, 19.644], [0.905, 6.155, 19.487], [2.844, 1.167, 23.676], [3.265, 9.962, 16.069], [6.302, 2.044, 16.381], [2.842, 10.232, 22.148], [6.348, 10.231, 22.146], [8.921, 3.309, 16.105], [4.595, 3.568, 21.67], [4.722, 3.623, 18.603], [6.347, 8.858, 23.616], [9.846, 8.857, 23.628], [8.106, 8.82, 21.665], [8.44, 9.979, 12.396], [2.843, 6.419, 23.677], [6.294, 0.37, 20.047], [4.595, 0.843, 21.861], [9.843, 4.977, 22.152], [8.095, 6.096, 21.857], [6.346, 1.166, 23.675], [3.675, 5.72, 17.302], [7.785, 6.634, 19.471], [4.595, 7.566, 23.248], [1.129, 1.074, 19.424], [1.087, 8.82, 21.665], [8.098, 3.57, 21.668], [9.857, 10.258, 20.056], [3.677, 7.916, 18.758], [1.022, 10.136, 18.016], [1.094, 0.847, 21.859], [2.842, 4.979, 22.155], [4.594, 6.093, 21.862], [9.945, 8.856, 18.535], [8.199, 8.039, 17.973], [6.347, 3.608, 23.623], [6.71, 5.323, 15.35], [8.097, 0.846, 21.856], [9.962, 2.22, 19.834], [8.58, 5.319, 17.625], [1.094, 3.568, 21.672], [2.841, 8.859, 23.616], [6.345, 6.418, 23.675], [8.097, 2.313, 23.25], [6.345, 4.98, 22.152], [4.343, 1.995, 19.78], [4.596, 8.818, 21.665], [7.872, 2.662, 18.447], [3.09, 0.066, 20.051], [6.689, 7.719, 16.528], [2.796, 5.49, 20.016], [4.532, 0.903, 18.111], [9.802, 4.936, 19.962], [8.097, 7.566, 23.248], [0.922, 7.523, 18.003], [9.841, 3.606, 23.626], [8.216, 1.342, 16.308], [5.076, 0.377, 16.191], [1.092, 7.567, 23.249], [6.396, 5.185, 20.024], [9.842, 6.414, 23.677], [9.845, 10.228, 22.15], [9.845, 1.162, 23.677], [1.093, 6.094, 21.861], [4.596, 6.095, 19.175], [6.215, 6.278, 17.802], [9.73, 7.423, 19.922], [9.809, 3.624, 18.314], [2.845, 3.608, 23.628], [1.094, 2.313, 23.254], [9.762, 0.467, 15.29], [7.086, 10.45, 15.115], [1.322, 0.549, 16.046], [6.574, 0.774, 12.984], [9.266, 9.157, 14.279], [4.611, 5.952, 12.651], [0.725, 2.179, 17.612], [6.482, 4.027, 17.352], [4.616, 5.85, 14.594], [0.924, 4.82, 17.952], [2.522, 2.556, 19.44], [2.409, 2.316, 15.4], [8.758, 5.366, 15.566], [10.148, 0.078, 10.028], [6.103, 7.795, 19.795], [2.708, 3.726, 17.369], [4.195, 3.932, 14.974], [8.28, 7.472, 15.293], [2.784, 7.825, 16.682], [4.965, 7.6, 15.494], [5.799, 9.342, 17.393]]}, "structure_after_r2SCAN": {"cell_angstrom": [10.5, 10.5, 29.0], "elements": "O Si Si O O Si Si O O Si O O Si O O O O O Si O O O O O O O O O Si O O Si O O O Si Si O O O Si O O O Si O O Si O O Si Si Si O Si O O O O Si O O Si Si Si O Si Si O O O O Hf Hf O Hf Hf O O O Hf Hf O O O O O O O O O O Hf O O O Hf Hf Hf O O O O O O Hf O Hf O O O O O O O O O Hf Hf Hf O O O Hf O O O Hf O O Hf Hf Hf O O Hf O O Hf O O Hf O Hf O O Gd Gd Gd O O Gd Zr O O O Zr O O Gd O O Gd O O", "tags": "100010111110100100110000101010101110111100001000010111000110101000100110121112112212122212122221121221112221121211222221211111121211212222111122111111111111111111111", "positions_angstrom": [[0.888, 8.384, 10.03], [2.773, 7.508, 6.204], [5.548, 6.995, 7.008], [3.584, 1.217, 7.949], [2.798, 1.401, 10.459], [3.217, 6.475, 8.714], [10.155, 4.081, 10.232], [4.608, 1.412, 13.924], [4.493, 10.001, 9.724], [4.535, 9.102, 11.107], [8.98, 2.929, 9.786], [2.497, 7.604, 7.803], [3.532, 2.619, 13.991], [8.548, 8.969, 6.046], [0.393, 4.509, 6.782], [0.566, 9.879, 12.23], [6.854, 7.806, 7.52], [10.115, 5.268, 9.146], [4.068, 1.036, 9.489], [2.988, 8.872, 11.572], [9.142, 8.653, 8.616], [6.147, 5.694, 6.246], [2.276, 0.732, 5.816], [8.913, 0.657, 7.583], [1.097, 3.456, 10.515], [10.33, 0.14, 5.439], [2.933, 3.064, 12.528], [8.212, 4.478, 7.49], [1.42, 8.613, 11.558], [4.796, 1.503, 5.666], [9.401, 4.304, 11.667], [2.027, 4.667, 6.736], [3.252, 6.42, 10.321], [10.366, 5.93, 14.332], [5.273, 2.106, 9.894], [0.05, 9.358, 9.037], [5.116, 3.727, 9.648], [3.56, 3.835, 10.069], [5.264, 9.858, 12.261], [0.997, 7.334, 12.456], [6.69, 4.342, 6.947], [7.545, 0.778, 5.323], [4.416, 7.71, 6.052], [2.776, 3.269, 6.326], [9.761, 0.154, 11.522], [5.593, 3.934, 8.089], [2.401, 5.958, 5.768], [9.656, 5.201, 7.598], [9.346, 6.672, 6.987], [9.591, 1.683, 12.031], [8.824, 0.057, 6.051], [2.561, 2.937, 10.958], [1.078, 6.96, 14.056], [2.521, 6.452, 14.554], [1.202, 10.078, 6.144], [2.55, 5.073, 8.224], [4.798, 6.534, 8.368], [0.795, 8.387, 14.868], [5.704, 5.02, 10.447], [6.364, 1.635, 6.08], [7.162, 2.804, 12.112], [6.475, 1.238, 7.662], [8.584, 2.86, 11.469], [3.366, 1.736, 6.433], [7.773, 1.135, 8.645], [0.888, 9.844, 7.734], [4.742, 6.226, 11.067], [8.456, 7.984, 7.312], [6.737, 3.186, 5.835], [5.347, 7.713, 10.832], [7.565, 0.749, 10.12], [1.851, 8.677, 5.55], [4.939, 9.218, 19.071], [4.622, 2.42, 22.783], [8.656, 0.123, 17.5], [8.25, 1.11, 19.194], [0.938, 6.137, 19.073], [2.87, 1.271, 23.207], [3.302, 10.0, 15.654], [6.473, 2.021, 15.69], [2.868, 10.337, 21.68], [6.374, 10.335, 21.678], [9.046, 3.281, 15.734], [4.621, 3.672, 21.201], [4.711, 3.836, 18.348], [6.373, 8.963, 23.148], [9.871, 8.962, 23.159], [8.132, 8.924, 21.196], [8.512, 9.834, 12.159], [2.869, 6.524, 23.208], [6.234, 0.486, 19.556], [4.621, 0.948, 21.392], [9.869, 5.082, 21.684], [8.121, 6.2, 21.388], [6.372, 1.27, 23.206], [3.813, 5.707, 16.791], [7.914, 6.542, 18.976], [4.621, 7.67, 22.78], [1.135, 1.119, 18.973], [1.113, 8.924, 21.196], [8.123, 3.674, 21.199], [9.904, 10.323, 19.623], [3.735, 7.845, 18.421], [1.086, 10.118, 17.625], [1.12, 0.951, 21.391], [2.868, 5.083, 21.686], [4.62, 6.197, 21.393], [10.018, 8.855, 18.179], [8.309, 8.039, 17.554], [6.372, 3.712, 23.154], [6.647, 5.08, 14.913], [8.123, 0.951, 21.388], [9.943, 2.259, 19.369], [8.526, 5.258, 17.237], [1.12, 3.673, 21.204], [2.867, 8.963, 23.148], [6.371, 6.522, 23.207], [8.123, 2.418, 22.782], [6.371, 5.084, 21.683], [4.367, 2.043, 19.332], [4.622, 8.922, 21.196], [7.862, 2.579, 17.926], [3.196, 0.125, 19.55], [6.676, 8.007, 16.259], [2.824, 5.532, 19.572], [4.416, 1.521, 17.378], [9.745, 5.002, 19.494], [8.123, 7.67, 22.779], [0.982, 7.515, 17.666], [9.867, 3.71, 23.158], [8.3, 1.329, 15.947], [5.043, 0.458, 15.815], [1.118, 7.671, 22.781], [6.476, 5.208, 19.579], [9.868, 6.518, 23.209], [9.871, 10.332, 21.682], [9.871, 1.267, 23.209], [1.118, 6.199, 21.393], [4.678, 6.004, 18.72], [6.267, 6.378, 17.344], [9.784, 7.443, 19.541], [9.823, 3.632, 17.852], [2.871, 3.713, 23.159], [1.12, 2.417, 22.786], [9.702, 0.44, 14.839], [7.098, 10.167, 14.917], [1.296, 0.479, 15.58], [6.669, 0.736, 12.762], [9.192, 8.974, 14.058], [4.566, 5.899, 12.616], [0.745, 2.148, 17.204], [6.389, 3.922, 16.889], [4.623, 5.808, 14.576], [0.945, 4.789, 17.566], [2.528, 2.578, 19.096], [2.294, 2.297, 14.984], [8.644, 5.312, 15.175], [10.175, 0.136, 9.954], [6.234, 7.792, 19.415], [2.755, 3.634, 16.952], [4.172, 3.831, 14.896], [8.075, 7.335, 14.963], [2.825, 7.917, 16.363], [5.003, 7.663, 15.22], [5.678, 9.55, 17.182]]}, "run_times": ["melt and quench of 2 cells with the learned potential PET-MAD, 64 runs (165 atoms): 2,067 to 12,737 s each on 4 vCPUs (AMD EPYC, Intel Xeon).", "r²SCAN relaxation in VASP, 128 runs (165 atoms): 1,001 to 4,158 s each on 16 vCPUs (AMD EPYC, Intel Xeon).", "HSE06 single point in VASP, 4 runs (165 atoms): 1,374 to 1,859 s each on 16 vCPUs (AMD EPYC, Intel Xeon)."]}